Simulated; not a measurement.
{"formula": "FeNiRh4In2", "space_group": "P4/mmm", "property": "relaxed structure and formation energy", "method": {"name": "r²SCAN", "program": "dft", "known_error": "On magnetic metals in our tests, it missed measured formation enthalpies by 0.08 eV per atom and volumes by 2% on average. Its competing phases and elements may have used any of our builds. Put on one zero, their energies agreed within 0.13 meV per atom in nine of ten, but about one magnetic run in fifty ended in another state."}, "notes": ["A learned potential took the relaxation's first steps, and DFT finished it. No distortion of lower symmetry was looked for, except any that an order of spins or orbitals brings, so the crystal may be unstable against one.", "The hull is built from a list of measured and predicted phases of these elements, in the same method. Most of those were relaxed by a learned potential and then loosely by DFT, which in a few left the potential's cell as it was.", "In our tests the cohesive energies of 22 transition metals missed by 0.4 eV per atom on average, and a compound carries its elements' errors in proportion.", "The states at the Fermi level are averaged over about 0.1 eV.", "A label such as In1 counts that element's sites, in the structure's order.", "Our list of phases has no other structure of this formula, so none was compared.", "r²SCAN puts the magnetic metals Cr, Fe and Co too low in energy beside many of their compounds, so one that has been made can seem unstable, most of all where that element is among its competing phases. In our tests, the formation energies of CoSb, Co₂P, Zr₂Co, HfCo₂, FeGe, FeSi and Cr₃Si lay about 0.1 to 0.2 eV per atom above measured ones, but those of Pt's alloys with Cr or Fe (CrPt₃, FePt, FePt₃ and Fe₃Pt) lay about as far below.", "r²SCAN can give a metal moments that are too large, or that the real one lacks, and can choose the wrong order."], "caution": "Some of these results are doubtful; see the notes after them.", "values": {"formation_energy_eV_per_atom": -0.295, "energy_above_hull_meV_per_atom": 27, "cohesive_energy_eV_per_atom": 4.78, "band_gap_eV": 0.0, "states_at_fermi_level_per_eV_per_atom": 0.25, "unenhanced_sommerfeld_coefficient_mJ_per_K2_per_mol_of_atoms": 0.58, "density_g_per_cm3": 10.64, "volume_Å3_per_atom": 14.75, "magnetic_order": "ferromagnetic", "kind_of_order_is_decided_in_this_method": true, "net_moment_μB_per_formula_unit": 6.33, "dimensions_of_bonding": 3, "is_polar": false, "nearest_neighbours_Å": {"Fe–Rh": 2.67, "Rh–In": 2.67, "Ni–Rh": 2.68}, "neighbours": {"Fe": "8 Rh at 2.67 Å and 6 In at 3.09 Å", "Ni": "8 Rh at 2.68 Å and 6 In at 3.09 Å", "Rh": "2 Fe at 2.67 Å, 4 In (2 at 2.67 and 2 at 2.68 Å), 2 Ni at 2.68 Å and 6 Rh (1 at 3.07, 4 at 3.09 and 1 at 3.11 Å)", "In1": "8 Rh at 2.68 Å, 2 Fe at 3.09 Å and 4 Ni at 3.09 Å", "In2": "8 Rh at 2.67 Å, 2 Ni at 3.09 Å and 4 Fe at 3.09 Å"}, "lowest_mixture_of_other_formulas": [{"formula": "RhIn", "space_group": "Pm-3m", "share_of_atoms": 0.5, "formation_energy_eV_per_atom": -0.515, "structure_is_from": "the Materials Project"}, {"formula": "FeNi2Rh", "space_group": "P4/mmm", "share_of_atoms": 0.25, "formation_energy_eV_per_atom": -0.135, "structure_is_from": "Alexandria"}, {"formula": "FeRh7", "space_group": "Fm-3m", "share_of_atoms": 0.167, "formation_energy_eV_per_atom": -0.065, "structure_is_from": "Alexandria"}, {"formula": "FeRh", "space_group": "Pm-3m", "share_of_atoms": 0.083, "formation_energy_eV_per_atom": -0.235, "structure_is_from": "the Materials Project"}], "energy_above_that_mixture_meV_per_atom": 27}, "structure": {"cell": {"a": 4.37, "c": 6.178}, "sites": [["Fe", "1a", 0, 0, 0], ["Ni", "1d", 0.5, 0.5, 0.5], ["Rh", "4i", 0, 0.5, 0.2486], ["In", "1b", 0, 0, 0.5], ["In", "1c", 0.5, 0.5, 0]], "relaxed_in": "r²SCAN", "before_relaxation": {"source": "a calculated one from the Open Quantum Materials Database", "space_group": "P4/mmm", "cell": {"a": 4.406, "c": 6.225}, "sites": [["Fe", "1a", 0, 0, 0], ["Ni", "1d", 0.5, 0.5, 0.5], ["Rh", "4i", 0, 0.5, 0.2498], ["In", "1b", 0, 0, 0.5], ["In", "1c", 0.5, 0.5, 0]]}}, "notes_on_the_results": {"notes": ["The formation energy is relative to ferromagnetic bcc Fe, ferromagnetic fcc Ni, fcc Rh and tetragonal In.", "In its magnetic order, a distortion shifts atoms by up to 0.01 Å, which is averaged out in the structure that is given.", "Its electrons could fill whole bands, but these overlap the next by at least 1.77 eV.", "The search for the ground state has two passes, and its times and messages cover both. That descent is used where it ends clearly lower. The competing phases had no such descent, so a magnetic one may have a lower state too, which would raise the crystal against it.", "The filling of the orbitals can lower the symmetry, and so split sites and k-points that would be equivalent. The space group, polarity and names of k-points here are those of the structure with any slight distortion averaged out. To within 0.01 Å, the relaxed atoms themselves have the space group P2/m."]}, "run_times": {"relaxation_and_ground_state": ["The learned potential PET-OMat, first guess at the structure, which DFT may not use (8 atoms): 9 s on 4 vCPUs (AMD EPYC).", "r²SCAN single point, 7 runs (spin-polarised): from 17 s (8 atoms, 72 k-points) to 94 s (16 atoms, 128 k-points, light settings) on 4 vCPUs (AMD EPYC), summing to 5.7 min.", "r²SCAN relaxation (8 atoms, 288 k-points, spin-polarised, 4 steps): 46 s on 16 vCPUs (AMD EPYC).", "r²SCAN relaxation (8 atoms, 288 k-points, spin-polarised, 4 steps): 1.9 min on 4 vCPUs (Intel Xeon).", "r²SCAN single point (8 atoms, 256 k-points, light settings): 7 s on 4 vCPUs (AMD EPYC).", "r²SCAN single point, 4 runs (spin-polarised): from 21 s (16 atoms, 128 k-points, light settings) to 50 s (32 atoms, 64 k-points, light settings) on 16 vCPUs (AMD EPYC), summing to 2.3 min.", "r²SCAN relaxation (16 atoms, 144 k-points, spin-polarised, 4 steps): 27 s on 16 vCPUs (AMD EPYC).", "r²SCAN search for the lowest filling of the orbitals (8 atoms, 72 k-points, spin-polarised): 35 s on 4 vCPUs (Intel Xeon).", "r²SCAN relaxation, 4 runs (spin-polarised): from 1.9 min (8 atoms, 288 k-points, 4 steps) to 6.2 min (8 atoms, 756 k-points, 5 steps) on 4 vCPUs (Intel Xeon), summing to 15 min.", "r²SCAN relaxation, 3 runs (spin-polarised): from 88 s (16 atoms, 378 k-points, 4 steps) to 9.4 min (32 atoms, 200 k-points, 4 steps) on 16 vCPUs (Intel Xeon), summing to 14 min.", "r²SCAN single point, 10 runs (light settings): from 21 s (8 atoms, 280 k-points) to 4.5 min (32 atoms, 64 k-points, spin-polarised) on 4 vCPUs (Intel Xeon), summing to 19 min.", "r²SCAN single point with band energies (8 atoms, 756 k-points, bands at 504 k-points, spin-polarised): 2.4 min on 4 vCPUs (Intel Xeon).", "Together these used 7.7 vCPU-hours."]}}